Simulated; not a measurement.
{"formula": "Ba2ZnAsN", "space_group": "P2_1/m", "property": "phonon spectrum", "method": {"name": "harmonic phonons by finite displacements in r²SCAN+rVV10", "program": "The DFT code for the forces and phonopy 4.13 for the interpolation, with our own scripts for the force constants and sums", "known_error": "In our tests of r²SCAN on insulators without moments, the highest optical frequency at Γ, without any longitudinal shift, was typically 1.3% from the measured one (91 crystals) and the entropy at 298 K 1.2% (62), with nine in ten within about 6 and 4%, but one soft polar mode was 30% too low."}, "notes": ["The force constants are from frozen waves at 12 distinct wavevectors, on a superlattice that is at least 14 Å across.", "The LO–TO splitting is from Born charges and ε∞ found by perturbation theory with r²SCAN.", "The optical frequencies at Γ are without the shift of the longitudinal modes.", "The sums over the modes are given whether or not the crystal survives to each temperature, and leave out anharmonicity and thermal expansion.", "An instability between the calculated wavevectors could be missed, as could a weak one to a uniform strain.", "The Debye temperature is that of a Debye spectrum with the same mean frequency, and can lie far from the usual one, which rests on the sound waves.", "The dispersion's lines are in the reciprocal axes of the conventional cell, and run from Γ up to the wave that doubles the primitive cell. A point with * is interpolated, which is least sure for the lowest branches, and can make a real mode imaginary. At ζ = 0 the longitudinal modes have their shift for that direction.", "Wavevectors q are in the reciprocal axes of the conventional cell."], "caution": "The crystal's structure or ground state is in some doubt; see the notes after the results.", "values": {"has_imaginary_modes": false, "highest_frequency_cm-1": 604, "optical_frequencies_at_gamma_cm-1": [56, 63, 68, 73, 75, 77, 84, 94, 96, 98, 102, 114, 115, 124, 129, 141, 144, 186, 190, 206, 216, 232, 236, 279, 281, 543, 552], "highest_longitudinal_frequency_at_gamma_cm-1": 604, "frequencies_at_zone_boundary_cm-1": {"q = (0, 0, 1/2)": [32, 38, 44, 45, 64, 72, 72, 76, 80, 81, 93, 94, 98, 107, 109, 124, 126, 128, 146, 148, 189, 190, 206, 214, 234, 234, 306, 320, 551, 556], "q = (1/2, 0, 1/2)": [37, 37, 48, 57, 67, 68, 71, 76, 79, 90, 97, 97, 99, 110, 110, 114, 128, 136, 138, 141, 189, 190, 208, 216, 232, 236, 286, 288, 572, 576], "q = (1/2, 0, 0)": [41, 46, 49, 50, 62, 64, 70, 72, 76, 92, 95, 100, 102, 105, 105, 124, 126, 130, 138, 144, 187, 190, 209, 216, 234, 234, 272, 293, 574, 583], "q = (1/2, 1/2, 1/2)": [57, 57, 73, 73, 78, 78, 85, 85, 92, 92, 101, 101, 108, 108, 121, 121, 126, 126, 146, 146, 189, 189, 211, 211, 216, 216, 306, 306, 541, 541], "q = (1/2, 1/2, 0)": [59, 59, 72, 72, 76, 76, 85, 85, 92, 92, 97, 97, 114, 114, 118, 118, 127, 127, 148, 148, 189, 189, 211, 211, 214, 214, 306, 306, 541, 541], "q = (0, 1/2, 1/2)": [66, 66, 70, 70, 81, 81, 87, 87, 91, 91, 104, 104, 110, 110, 120, 120, 126, 126, 145, 145, 189, 189, 208, 208, 215, 215, 318, 318, 544, 544], "q = (0, 1/2, 0)": [69, 69, 70, 70, 78, 78, 85, 85, 94, 94, 104, 104, 112, 112, 118, 118, 124, 124, 143, 143, 189, 189, 209, 209, 215, 215, 315, 315, 544, 544]}, "dispersion_cm-1": {"(ζ, 0, 0)": {"ζ = 0": [0, 0, 0, 56, 63, 68, 73, 75, 77, 84, 94, 96, 98, 102, 114, 123, 129, 141, 144, 153, 186, 190, 206, 217, 232, 236, 280, 281, 552, 604], "ζ = 1/4*": [24, 27, 46, 57, 61, 67, 69, 73, 73, 87, 93, 96, 99, 103, 116, 121, 128, 137, 142, 147, 187, 190, 208, 216, 233, 236, 276, 288, 559, 597], "ζ = 1/2": [41, 46, 49, 50, 62, 64, 70, 72, 76, 92, 95, 100, 102, 105, 105, 124, 126, 130, 138, 144, 187, 190, 209, 216, 234, 234, 272, 293, 574, 583]}, "(0, ζ, 0)": {"ζ = 0": [0, 0, 0, 56, 63, 68, 73, 75, 77, 84, 96, 98, 102, 110, 114, 115, 124, 129, 141, 144, 190, 204, 206, 217, 236, 279, 281, 316, 543, 552], "ζ = 1/4": [43, 45, 60, 73, 73, 76, 78, 82, 85, 91, 96, 101, 102, 103, 122, 125, 126, 132, 135, 137, 196, 197, 209, 211, 238, 254, 281, 326, 541, 549], "ζ = 1/2": [69, 69, 70, 70, 78, 78, 85, 85, 94, 94, 104, 104, 112, 112, 118, 118, 124, 124, 143, 143, 189, 189, 209, 209, 215, 215, 315, 315, 544, 544]}, "(0, 0, ζ)": {"ζ = 0": [0, 0, 0, 56, 63, 68, 73, 75, 77, 84, 94, 96, 102, 108, 114, 124, 129, 137, 143, 144, 186, 190, 206, 217, 232, 236, 281, 339, 552, 554], "ζ = 1/4*": [19, 22, 36, 52, 56, 71, 74, 75, 80, 85, 94, 97, 97, 108, 111, 123, 127, 132, 145, 147, 187, 190, 206, 215, 233, 235, 291, 332, 552, 555], "ζ = 1/2": [32, 38, 44, 45, 64, 72, 72, 76, 80, 81, 93, 94, 98, 107, 109, 124, 126, 128, 146, 148, 189, 190, 206, 214, 234, 234, 306, 320, 551, 556]}}, "density_of_states": {"bin_width_cm-1": 40, "percent_of_modes": [2, 22, 27, 16, 7, 10, 4, 5, 0, 0, 0, 0, 0, 5, 1]}, "mean_frequency_cm-1": 162, "mean_frequency_by_element_cm-1": {"Ba": 90, "Zn": 161, "As": 130, "N": 339}, "debye_temperature_of_the_mean_frequency_K": 311, "widest_gap_cm-1": 199, "branch_groups": [{"branches": 20, "range_cm-1": [0, 153], "kinetic_energy_percent": {"Ba": 59, "As": 22, "Zn": 17}}, {"branches": 8, "range_cm-1": [186, 341], "kinetic_energy_percent": {"N": 47, "Zn": 30, "As": 20}}, {"branches": 2, "range_cm-1": [540, 604], "kinetic_energy_percent": {"N": 90}}], "zero_point_energy_meV_per_atom": 30.1, "vibrational_free_energy_meV_per_atom": {"50 K": 29, "100 K": 24, "200 K": 1, "298 K": -33, "600 K": -179, "1000 K": -433}, "vibrational_entropy_J_per_K_mol_atoms": {"50 K": 5.5, "100 K": 14.9, "200 K": 28.5, "298 K": 37.5, "600 K": 54.3, "1000 K": 66.9}, "isochoric_heat_capacity_J_per_K_mol_atoms": {"50 K": 9.9, "100 K": 17.1, "200 K": 21.7, "298 K": 23.2, "600 K": 24.5, "1000 K": 24.8}, "isochoric_specific_heat_at_298_K_J_per_g_K": 0.271, "mean_on_site_force_constant_N_per_m": {"Ba": 75, "Zn": 130, "As": 87, "N": 113}, "rms_displacement_along_one_axis_at_298_K_Å": {"Ba": 0.101, "Zn": 0.1, "As": 0.102, "N": 0.111}, "rms_displacement_along_one_axis_at_0_K_Å": {"Ba": 0.04, "Zn": 0.045, "As": 0.045, "N": 0.067}, "rms_displacement_by_axis_at_298_K_Å": {"Ba": {"a": 0.104, "b": 0.1, "c": 0.1}, "Zn": {"a": 0.093, "b": 0.101, "c": 0.108}, "As": {"a": 0.1, "b": 0.087, "c": 0.119}, "N": {"a": 0.099, "b": 0.111, "c": 0.127}}}, "structure": {"cell": {"a": 7.117, "b": 4.17, "c": 9.127, "beta": 108.38}, "sites": [["Ba", "2e", 0.1846, 0.25, 0.379], ["Ba", "2e", 0.2083, 0.25, 0.9636], ["Zn", "2e", 0.5405, 0.25, 0.7502], ["As", "2e", 0.6603, 0.25, 0.3015], ["N", "2e", 0.8237, 0.25, 0.8279]], "relaxed_in": "r²SCAN+rVV10", "starting_structure": "a calculated one from the Alexandria database"}, "ground_state": {"method": "r²SCAN+rVV10", "program": "dft", "energy_above_hull_meV_per_atom": 0, "magnetic_order": "none"}, "notes_on_the_results": {"notes": ["The zone's boundary is listed only where a wave doubles the cell. The softest mode there has 62% of its kinetic energy on Ba, 17% on Zn and 17% on As, and moves the atoms mostly along a. Ba moves furthest.", "The remaining notes are on the crystal's structure and ground state.", "At its size, the gap in r²SCAN+rVV10 is typically 20 to 40% too narrow, by our tests, and can be under half the real one."]}, "run_times": {"this_property": ["r²SCAN+rVV10 single point, 115 runs: from 13 s (10 atoms, 256 k-points) to 3.4 min (40 atoms, 64 k-points) on 16 vCPUs, summing to 2.1 h.", "r²SCAN DFPT permittivity and Born charges with their ground state (10 atoms, 96 k-points, 260-point k-mesh for the density and further k-points of its own for the field's response): 1.9 min on 16 vCPUs (AMD EPYC).", "phonopy, phonon spectrum and thermal properties from given force constants (10 atoms): 2 s on 4 vCPUs (AMD EPYC).", "phonopy, phonon density of states from given force constants (10 atoms): 1 s on 4 vCPUs (AMD EPYC).", "phonopy, phonon dispersion from given force constants (10 atoms): 1 s on 4 vCPUs (AMD EPYC).", "Together these used 35 vCPU-hours."]}}